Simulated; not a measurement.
{"formula": "Rb2KHoF6", "space_group": "Fm-3m", "property": "band gap", "method": {"name": "HSE06, without phonons or spin–orbit coupling", "program": "our DFT code"}, "notes": ["Real 4f levels can lie within the gap, and absorb light below it.", "The remaining notes are on the crystal's structure and ground state.", "Ho is calculated as trivalent, with its 4f electrons held in the core, so their moment and levels are left out. Its PAW file is pslibrary's, regenerated with an added f projector that was set by agreement with VASP."], "values": {"band_gap_eV": 8.25, "gap_type": "direct", "valence_top_at": "Γ", "conduction_bottom_at": "Γ", "least_direct_gap_eV": 8.25}, "structure": {"cell": {"a": 9.293}, "sites": [["Rb", "8c", 0.25, 0.25, 0.25], ["K", "4a", 0, 0, 0], ["Ho", "4b", 0.5, 0.5, 0.5], ["F", "24e", 0.2694, 0, 0]], "relaxed_in": "r²SCAN", "starting_structure": "a calculated one from the Open Quantum Materials Database"}, "ground_state": {"method": "r²SCAN", "program": "our DFT code", "energy_above_hull_meV_per_atom": 29, "band_gap_eV": 7.02, "magnetic_order_without_4f_moments": "none"}, "notes_on_the_results": {"notes": ["The remaining notes are on the crystal's structure and ground state.", "The crystal lies 29 meV per atom above another structure of this formula, one built by analogy with a form of Rb₂KYF₆, in space group P2_1/c."], "on_the_method": {"known_error": "In our tests on 19 halides to which it gave over 6 eV, HSE06 was 2 eV narrower than the measured gap on average."}}, "run_times": {"this_property": ["Our DFT code, HSE06 single point with band energies (10 atoms, 3×3×3 k-mesh, bands at 3 k-points): 25 s on 16 vCPUs (AMD EPYC)."]}}